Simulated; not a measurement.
{"formula": "LiTaMo2O6", "space_group": "R3", "property": "effective masses", "method": {"name": "r²SCAN+U without spin–orbit coupling or phonons, as the bare bands' conductivity masses, averaged over each edge's carriers at 300 K", "program": "Our DFT code and BoltzTraP2 26.3.1"}, "notes": ["A carrier's mass is the harmonic mean over directions.", "The distance to the next band is the least at one k-point, among the states within 0.1 eV of the edge.", "Spin–orbit coupling on its heavy atoms can change the masses markedly.", "The moments are held in their order, which a real crystal may have lost at 300 K. Another order, even of nearly the same energy, can halve or double a heavy mass.", "These masses can depend strongly on the U, and with the same U two codes differed by a quarter in one of our tests. Real carriers in such a crystal may hop as small polarons, which are left out.", "The remaining notes are on the crystal's structure and ground state.", "In r²SCAN+U, our DFT code puts Mo₂O₃, of which our lists have no measured sample, 0.2 eV per Mo below a mixture of Mo and MoO₂, with the metal at its fitted energy. VASP, whose U acts on other orbitals, puts it 0.1 eV above. So the energy of a reaction in which trivalent Mo changes its valence is unsure by a few tenths of an eV per Mo, which can bear on the energy above the hull.", "The gap in r²SCAN+U may be too narrow, but a U on Mo or W can also open a gap in a crystal that is really a metal.", "r²SCAN+U can choose the wrong magnetic order, or give one to a crystal that really has none."], "caution": "Some of these results are doubtful; see the notes after them.", "structure": {"cell": {"a": 5.285, "c": 14.717}, "sites": [["Li", "3a", 0, 0, 0], ["Ta", "3a", 0, 0, 0.4573], ["Mo", "3a", 0, 0, 0.2606], ["Mo", "3a", 0, 0, 0.7614], ["O", "9b", 0.0056, 0.3301, 0.5142], ["O", "9b", 0.0062, 0.7132, 0.3605]], "relaxed_in": "r²SCAN+U (U = 2.7 eV on Mo)", "starting_structure": "a calculated one from the Alexandria database"}, "values": {"electron_mass_mₑ": 5.8, "electron_masses_by_direction_mₑ": {"in the ab plane": 4.8, "along c": 10}, "electron_density_of_states_mass_mₑ": 9.2, "effective_density_of_conduction_states_at_300_K_per_cm3": 7e+20, "distance_to_the_next_conduction_band_of_its_spin_eV": 0.15, "hole_mass_mₑ": 12, "hole_masses_by_direction_mₑ": {"in the ab plane": 9.0, "along c": 42}, "hole_density_of_states_mass_mₑ": 9.3, "effective_density_of_valence_states_at_300_K_per_cm3": 7.2e+20, "distance_to_the_next_valence_band_of_its_spin_eV": 0.05}, "ground_state": {"method": "r²SCAN+U", "program": "our DFT code", "energy_above_hull_meV_per_atom": 55, "magnetic_order": "antiferromagnetic"}, "notes_on_the_results": {"notes": ["The magnetic cell is twice as large as the crystal's primitive cell. That folds the bands, so the next band can be the same one, brought from another wavevector."], "on_the_method": {"known_error": "We have no test on magnets or on bands as narrow as its electrons' and holes', whose masses depend strongly on the functional and the U, and whose real carriers often hop as small polarons."}}, "run_times": {"this_property": ["Our DFT code, r²SCAN+U single point with band energies, 4 runs (20 atoms, 196 k-points, spin-polarised): from 36 s (bands at 46 k-points) to 1.7 min (bands at 320 k-points) on 16 vCPUs (Intel Xeon), summing to 5.1 min.", "BoltzTraP2, band interpolation and Boltzmann transport (20 atoms, 12 bands, 266 irreducible k-points): 5 s on 4 vCPUs (AMD EPYC).", "Together these used 82 vCPU-minutes."]}}